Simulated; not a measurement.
{"formula": "HgN3", "space_group": "P2_1/c", "property": "band gap", "method": {"name": "HSE06, without phonons or spin–orbit coupling, but for the values that name the coupling", "program": "dft", "known_error": ""}, "notes": ["HSE06's band edges were sought on its k-mesh, at points where the ground state's bands lie at or near their edges, and where its own levels pointed to a narrower gap. So a place that symmetry doesn't fix is usually taken from those bands, and is only rough.", "The change that spin–orbit coupling makes to the gap is from HSE06 made self-consistent with it.", "Coordinates of k are in the reciprocal axes of the conventional cell.", "The remaining notes are on the crystal's structure and ground state.", "r²SCAN makes azides too stable beside N₂. So an azide can seem stable though the real one would release energy by giving off N₂."], "structure": {"cell": {"a": 3.476, "b": 12.488, "c": 6.207, "beta": 110.49}, "sites": [["Hg", "4e", 0.0927, 0.0383, 0.2027], ["N", "4e", 0.2385, 0.1008, 0.5498], ["N", "4e", 0.383, 0.189, 0.5931], ["N", "4e", 0.5267, 0.2278, 0.1451]], "relaxed_in": "r²SCAN+rVV10", "starting_structure": "a measured one from the Crystallography Open Database"}, "values": {"band_gap_eV": 3.13, "gap_type": "indirect, but nearly direct", "valence_top_at": "near k = (0.5, 0, −0.25)", "conduction_bottom_at": "Γ", "least_direct_gap_eV": 3.14, "least_direct_gap_at": "zone-boundary point k = (0.5, 0, 0)", "band_gap_with_spin_orbit_eV": 3.02, "gap_type_with_spin_orbit": "direct, or nearly so", "least_direct_gap_with_spin_orbit_eV": 3.02}, "ground_state": {"method": "r²SCAN+rVV10", "program": "dft", "energy_above_hull_meV_per_atom": 567, "band_gap_eV": 2.46, "band_gap_with_spin_orbit_eV": 2.46, "magnetic_order": "none"}, "run_times": {"this_property": ["HSE06 single point with band energies, 2 runs (16 atoms): 11 s (18 k-points, bands at 2 k-points) and 29 s (48 k-points, bands at 8 k-points) on 16 vCPUs.", "HSE06+SOC single point with band energies (16 atoms, 18 k-points, bands at 2 k-points): 84 s on 16 vCPUs (AMD EPYC).", "Together these used 33 vCPU-minutes."]}}